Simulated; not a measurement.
{"series": "the step H in the O vacancy → the vacancy + H on a nearby anion, in a cell of charge +1, at the O vacancy of amorphous InGaZn₄O₇ in a stack of amorphous HfO₂ on amorphous InGaZn₄O₇, by its depth at interface 1, amorphous InGaZn₄O₇ under amorphous HfO₂", "what_changes": "its depth, and with it the local bonds and strain, which differ from site to site", "about": "These values are gathered from the members' own records, and the series may have further members that aren't given here. A pair of members is compared in the methods that have both. The methods disagree on it if two put it in opposite orders, each by more than any stated margin, and it's otherwise too close to tell if one is within that margin. Signs are counted likewise. A percentage is null where the mean size is within the margin. Agreement between methods doesn't show that they're right.", "quantities": [{"quantity": "the barrier from the start, in eV", "methods_and_checks": ["Plane-wave PAW DFT, with waves that fade out about a cutoff of 510 eV and end at 561, the one k-point (¼, ¼, ¼) and 0.01 eV of Gaussian smearing. A learned potential proposed each route, and r²SCAN and HSE06 each relaxed its ends and its elastic band, unless a member's note says otherwise. The other hybrids are single points on HSE06's path, and the other functionals on r²SCAN's. Each member has its own lowest route, so the partner atoms can differ, as well as what the series changes. A route has a start and an end. Each is this route's own local minimum, with the reactants or the products side by side, and their lowest form can lie well under it. Against 10 measured activation energies of H₂'s reaction with dangling bonds and of the H's loss, with zero-point terms, HSE06 was 0.35 eV off on average (16% of their size). That missed our marks, but beat predicting no change between like cases. The others' mean misses were: HISS 0.36 eV (17%), r²SCAN 0.39 eV (18%). At the Si and Ge of a channel, its barriers counted from H₂ in the gas were on average 0.33 eV too low (21%), and its energies to free an H atom 0.48 eV too high (18%). Some of the measured barriers count from H₂ dissolved in the oxide, which could move that first error by 0.1 eV (6%) either way. Those are all in Si, SiGe, SiC or SiO₂, and no other material's, passivant's or step's energy was checked."], "members": [{"member": "at a depth of 0.6 Å (O142, which was bonded to one Ga, one Hf and one Zn)", "note": "In HSE06 O190 has left its own site at the end, and lies 0.9 Å from the vacancy's. So the vacancy has moved, and the energies that use the end include that move. The two paths differ in whether Ga6–H264 and Ga6–Hf162 change, so some of the functionals' spread may come from that.", "HSE06": 0.96, "HISS": 1.15, "r²SCAN": 0.93}, {"member": "at a depth of 1.8 Å (O92, which was bonded to two Zn, one Ga and one In)", "note": "In HSE06 the path passes a well of at least 0.53 eV, so it is more than one step, and only one of its tops was climbed. In r²SCAN another route's end, with the products placed otherwise, lies 0.10 eV under this one's, so the barrier from there is that much higher.", "HSE06": 1.27, "HISS": 1.53, "r²SCAN": 1.23}, {"member": "at a depth of 2.7 Å (O84, which was bonded to three Zn and one Ga)", "note": "In r²SCAN another route's start, with the reactants placed otherwise, lies 0.28 eV under this one's, so the barrier from there is that much higher. The two paths differ in whether Zn24–O78 changes, so some of the functionals' spread may come from that.", "HSE06": 1.23, "HISS": 1.46, "r²SCAN": 1.18}, {"member": "at a depth of 6.7 Å (O86, which was bonded to two Ga and one Zn)", "note": "In r²SCAN another route's end, with the products placed otherwise, lies 0.35 eV under this one's, so the barrier from there is that much higher.", "HSE06": 1.03, "HISS": 1.26, "r²SCAN": 1.0}], "agreement": {"margin": 0.05, "all methods": {"on_each_member's_sign": {"agree": 4, "disagree": 0}, "on_each_pair's_order": {"agree": 5, "disagree": 0, "too_close_to_tell": 1}}, "HISS against HSE06": {"on_each_member's_sign": {"agree": 4, "disagree": 0}, "on_each_pair's_order": {"agree": 5, "disagree": 0, "too_close_to_tell": 1}, "mean_difference": 0.227, "mean_absolute_difference_as_percent_of_the_mean_size": 20.3, "mean_absolute_difference_in_changes_between_members_as_percent_of_their_mean_size": 18.6}, "r²SCAN against HSE06": {"on_each_member's_sign": {"agree": 4, "disagree": 0}, "on_each_pair's_order": {"agree": 5, "disagree": 0, "too_close_to_tell": 1}, "mean_difference": -0.0375, "mean_absolute_difference_as_percent_of_the_mean_size": 3.3, "mean_absolute_difference_in_changes_between_members_as_percent_of_their_mean_size": 6.2}}}, {"quantity": "the reverse barrier, in eV", "methods_and_checks": ["Plane-wave PAW DFT, with waves that fade out about a cutoff of 510 eV and end at 561, the one k-point (¼, ¼, ¼) and 0.01 eV of Gaussian smearing. A learned potential proposed each route, and r²SCAN and HSE06 each relaxed its ends and its elastic band, unless a member's note says otherwise. The other hybrids are single points on HSE06's path, and the other functionals on r²SCAN's. Each member has its own lowest route, so the partner atoms can differ, as well as what the series changes. A route has a start and an end. Each is this route's own local minimum, with the reactants or the products side by side, and their lowest form can lie well under it. Against 10 measured activation energies of H₂'s reaction with dangling bonds and of the H's loss, with zero-point terms, HSE06 was 0.35 eV off on average (16% of their size). That missed our marks, but beat predicting no change between like cases. The others' mean misses were: HISS 0.36 eV (17%), r²SCAN 0.39 eV (18%). At the Si and Ge of a channel, its barriers counted from H₂ in the gas were on average 0.33 eV too low (21%), and its energies to free an H atom 0.48 eV too high (18%). Some of the measured barriers count from H₂ dissolved in the oxide, which could move that first error by 0.1 eV (6%) either way. Those are all in Si, SiGe, SiC or SiO₂, and no other material's, passivant's or step's energy was checked."], "members": [{"member": "at a depth of 0.6 Å (O142, which was bonded to one Ga, one Hf and one Zn)", "note": "In HSE06 O190 has left its own site at the end, and lies 0.9 Å from the vacancy's. So the vacancy has moved, and the energies that use the end include that move. The two paths differ in whether Ga6–H264 and Ga6–Hf162 change, so some of the functionals' spread may come from that.", "HSE06": 0.13, "HISS": 0.12, "r²SCAN": 0.08}, {"member": "at a depth of 1.8 Å (O92, which was bonded to two Zn, one Ga and one In)", "note": "In HSE06 the path passes a well of at least 0.53 eV, so it is more than one step, and only one of its tops was climbed. In r²SCAN another route's end, with the products placed otherwise, lies 0.10 eV under this one's, so the barrier from there is that much higher.", "HSE06": 0.97, "HISS": 1.06, "r²SCAN": 0.81}, {"member": "at a depth of 2.7 Å (O84, which was bonded to three Zn and one Ga)", "note": "In r²SCAN another route's start, with the reactants placed otherwise, lies 0.28 eV under this one's, so the barrier from there is that much higher. The two paths differ in whether Zn24–O78 changes, so some of the functionals' spread may come from that.", "HSE06": 1.06, "HISS": 1.14, "r²SCAN": 0.93}, {"member": "at a depth of 6.7 Å (O86, which was bonded to two Ga and one Zn)", "note": "In r²SCAN another route's end, with the products placed otherwise, lies 0.35 eV under this one's, so the barrier from there is that much higher.", "HSE06": 0.57, "HISS": 0.62, "r²SCAN": 0.48}], "agreement": {"margin": 0.05, "all methods": {"on_each_member's_sign": {"agree": 4, "disagree": 0}, "on_each_pair's_order": {"agree": 6, "disagree": 0}}, "HISS against HSE06": {"on_each_member's_sign": {"agree": 4, "disagree": 0}, "on_each_pair's_order": {"agree": 6, "disagree": 0}, "mean_difference": 0.0525, "mean_absolute_difference_as_percent_of_the_mean_size": 8.4, "mean_absolute_difference_in_changes_between_members_as_percent_of_their_mean_size": 10.3}, "r²SCAN against HSE06": {"on_each_member's_sign": {"agree": 4, "disagree": 0}, "on_each_pair's_order": {"agree": 6, "disagree": 0}, "mean_difference": -0.107, "mean_absolute_difference_as_percent_of_the_mean_size": 15.8, "mean_absolute_difference_in_changes_between_members_as_percent_of_their_mean_size": 11.6}}}, {"quantity": "the reaction energy, in eV", "methods_and_checks": ["Plane-wave PAW DFT, with waves that fade out about a cutoff of 510 eV and end at 561, the one k-point (¼, ¼, ¼) and 0.01 eV of Gaussian smearing. A learned potential proposed each route, and r²SCAN and HSE06 each relaxed its ends and its elastic band, unless a member's note says otherwise. The other hybrids are single points on HSE06's path, and the other functionals on r²SCAN's. Each member has its own lowest route, so the partner atoms can differ, as well as what the series changes. A route has a start and an end. Each is this route's own local minimum, with the reactants or the products side by side, and their lowest form can lie well under it. Against 10 measured activation energies of H₂'s reaction with dangling bonds and of the H's loss, with zero-point terms, HSE06 was 0.35 eV off on average (16% of their size). That missed our marks, but beat predicting no change between like cases. The others' mean misses were: HISS 0.36 eV (17%), r²SCAN 0.39 eV (18%). At the Si and Ge of a channel, its barriers counted from H₂ in the gas were on average 0.33 eV too low (21%), and its energies to free an H atom 0.48 eV too high (18%). Some of the measured barriers count from H₂ dissolved in the oxide, which could move that first error by 0.1 eV (6%) either way. Those are all in Si, SiGe, SiC or SiO₂, and no other material's, passivant's or step's energy was checked."], "members": [{"member": "at a depth of 0.6 Å (O142, which was bonded to one Ga, one Hf and one Zn)", "note": "In HSE06 O190 has left its own site at the end, and lies 0.9 Å from the vacancy's. So the vacancy has moved, and the energies that use the end include that move. The two paths differ in whether Ga6–H264 and Ga6–Hf162 change, so some of the functionals' spread may come from that.", "HSE06": 0.83, "HISS": 1.03, "r²SCAN": 0.85}, {"member": "at a depth of 1.8 Å (O92, which was bonded to two Zn, one Ga and one In)", "note": "In HSE06 the path passes a well of at least 0.53 eV, so it is more than one step, and only one of its tops was climbed. In r²SCAN another route's end, with the products placed otherwise, lies 0.10 eV under this one's, so the barrier from there is that much higher.", "HSE06": 0.3, "HISS": 0.48, "r²SCAN": 0.42}, {"member": "at a depth of 2.7 Å (O84, which was bonded to three Zn and one Ga)", "note": "In r²SCAN another route's start, with the reactants placed otherwise, lies 0.28 eV under this one's, so the barrier from there is that much higher. The two paths differ in whether Zn24–O78 changes, so some of the functionals' spread may come from that.", "HSE06": 0.17, "HISS": 0.32, "r²SCAN": 0.25}, {"member": "at a depth of 6.7 Å (O86, which was bonded to two Ga and one Zn)", "note": "In r²SCAN another route's end, with the products placed otherwise, lies 0.35 eV under this one's, so the barrier from there is that much higher.", "HSE06": 0.46, "HISS": 0.64, "r²SCAN": 0.51}], "agreement": {"margin": 0.05, "all methods": {"on_each_member's_sign": {"agree": 4, "disagree": 0}, "on_each_pair's_order": {"agree": 6, "disagree": 0}}, "HISS against HSE06": {"on_each_member's_sign": {"agree": 4, "disagree": 0}, "on_each_pair's_order": {"agree": 6, "disagree": 0}, "mean_difference": 0.178, "mean_absolute_difference_as_percent_of_the_mean_size": 40.3, "mean_absolute_difference_in_changes_between_members_as_percent_of_their_mean_size": 7.0}, "r²SCAN against HSE06": {"on_each_member's_sign": {"agree": 4, "disagree": 0}, "on_each_pair's_order": {"agree": 6, "disagree": 0}, "mean_difference": 0.0675, "mean_absolute_difference_as_percent_of_the_mean_size": 15.3, "mean_absolute_difference_in_changes_between_members_as_percent_of_their_mean_size": 15.4}}}]}